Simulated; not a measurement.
{"fragment": "AlH(EtCp)", "formula": "AlC7H10", "abbreviations": {"EtCp": "ethylcyclopentadienyl, C7H9"}, "face": "RuAl(100)", "about": "Part of a network of reactions for the thermal atomic layer deposition of RuAl on itself. The slab was cut from the crystal at rev-vdW-DF2's lattice (a = 2.993 Å), and is 8.8 Å thick, with its lowest 57% of atoms held and Al outermost. In rev-vdW-DF2 it had the lowest surface energy of 8 endings of 5 low-index faces that aren't polar, each in its smallest cell, at chemical potentials midway between those of the film's equilibria with its two neighbouring solids. In rev-vdW-DF2's tests of this slab with Cl, CO and an adatom, a finer k-mesh than the energies' moved an energy of adsorption by up to 0.02 eV (0.9%), a wider cell (where the site was the same) by 0.02 eV (0.9%), and more held layers by 0.02 eV (1.2%), where the percentages are of those energies' mean size.", "method": "Plane-wave PAW DFT. rev-vdW-DF2 made the structures and vibrations, from starts that learned potentials proposed, and r²SCAN+rVV10, optB88-vdW and RPBE are single points on those structures. optB88-vdW is close kin to rev-vdW-DF2, so their agreement shows little, and RPBE has no dispersion, so it binds large fragments too weakly. A star marks what is adsorbed. Each fragment is alone in its cell on a clean face, where a film that grows is crowded and rough. Energies are electronic, with no zero-point energy unless they say so. The slab is Al48Ru36, with its lowest 48 atoms held, in a cell of 1.07 nm² by 27.5 Å, with a dipole correction. Its k-mesh is 2×2 shifted for structures and 3×3 for energies, which are extrapolated from a Gaussian smearing of 0.2 eV. Each energy had a search for lower electronic states. rev-vdW-DF2's also tested for a magnet, and the other methods have spin only where it found one. Free molecules and solids were relaxed in rev-vdW-DF2 too, in cells and meshes of their own, and each method has one cutoff for them and the slab. Atoms count as bonded within 1.22 times the sum of their covalent radii plus 0.1 Å, and hollows of different stacking aren't told apart. Wavenumbers are with the slab held still, so by the reduced mass the stretch of a bond to one of its atoms is too low, by up to about half where that atom is much the lighter.", "search": "The learned potential PET-MAD relaxed 112 starts, which were made by docking it at random sites. It then tried 96 changes to the lowest. Another learned potential relaxed 144 more starts. DFT relaxed 5 of the proposed structures.", "known_errors": ["Against 9 binding energies of H, O and small molecules on Ru, Rh and Ir, derived from measurements, the mean absolute error was 0.33 eV (29% of the mean size) in rev-vdW-DF2, 0.49 (43%) in r²SCAN+rVV10, 0.33 (29%) in optB88-vdW and 0.29 (25%) in RPBE. In rev-vdW-DF2, all of them were too strong. RPBE's error is mostly that of NH₃ and two alkanes, which it binds too weakly or not at all. In rev-vdW-DF2, 7 differences between them of over 0.2 eV (0.61 on average) were 25% off, and 100% had the right sign. So rev-vdW-DF2 missed our pass mark (0.2 eV and 25%, with differences under 50% off and 85% right in sign). Trends between faces are barely tested. No measured case had a halogen, a precursor or a large ligand, or was on Mo or a compound.", "In all 26 whole reactions that were checked against tabulated enthalpies (of metal halides, carbonyls and RuO₄), all four methods put the way from the gaseous precursor to the film too far uphill, by a mean 1.6 to 1.9 eV a molecule (47% to 57% of the mean size). Their spread doesn't show this error, and how it's shared among the steps is unknown.", "A random 75 early fragments were searched again, about three times as hard and from another seed. In rev-vdW-DF2 that found a state over 0.1 eV lower (3% of a mean formation energy) in 6 of them, by at most 0.8 eV. The larger ones among them had had about 50 to 65 starts on PET-MAD, where later ones have 112."], "first_starts_that_became_something_else_on_PET-MAD": {"Al(EtCp)* + H*": 16}, "formation_energy_eV": {"reaction": "Al(solid) + 7 CH4(g) → AlH(EtCp)* + 9 H2(g)", "rev-vdW-DF2": 6.05, "r²SCAN+rVV10": 6.89, "optB88-vdW": 5.86, "RPBE": 7.96, "range": "2.10 eV, 31% of their mean size (1.03 eV without RPBE)", "signs": "agree"}, "in_rev-vdW-DF2": {"bonded": "Al to 4 Al and 1 Ru; H to 1 Al", "bonds_to_the_slab_Å": {"Al1–Ru(s)": [2.43], "Al1–Al(s)": [2.55, 2.82, 2.83, 2.99], "H18–Al(s)": [1.79]}, "own_bonds_Å": {"C2–C6": 1.53, "C6–C9": 1.5, "Al1–C10": 2.16, "C9–C10": 1.42, "Al1–C12": 2.18, "C10–C12": 1.46, "C12–C14": 1.42, "C9–C16": 1.42, "C14–C16": 1.41, "Al1–H18": 1.76}, "bader_charge_e": 0.12, "bader_charges_e": {"Al1": 1.79, "C2": 0.02, "C6": 0.05, "C9": -0.06, "C10": -0.36, "C12": -0.34, "C14": -0.08, "C16": -0.16}, "work_function_eV": {"clean": 3.36, "with_it": 3.09}, "d_band_centre_of_the_bonded_atoms_when_clean_eV": -1.24, "largest_move_of_a_slab_atom_Å": 0.5, "wavenumbers_cm-1": "39 48 60 72 98 125 175 194 217 227 243 297 415 459 564 597 607 614 735 743 759 792 834 853 899 973 992 1038 1043 1054 1058 1178 1194 1201 1245 1286 1296 1343 1360 1363 1399 1414 1440 1448 1469 2861 2917 2925 2987 3008 3099 3114 3123 3131", "poses_and_their_eV_above_it_on_the_structures_mesh": [["Al to 4 Al and 1 Ru; H to 1 Al", 0.0], ["Al to 4 Al and 1 Ru; H to 1 Al", 0.05], ["Al to 4 Al and 1 Ru; H to 1 Al", 0.12], ["Al to 4 Al and 1 Ru; C to 1 Al (×2); H to 1 Al", 0.51]], "structure_Å": "Al1 0.00 0.00 1.65; C2 3.61 -0.57 3.75; H3 4.69 -0.79 3.77; H4 3.34 -0.14 4.73; H5 3.45 0.20 2.98; C6 2.81 -1.83 3.45; H7 3.02 -2.60 4.22; H8 3.16 -2.28 2.50; C9 1.33 -1.64 3.37; C10 0.60 -0.46 3.68; H11 1.01 0.45 4.13; C12 -0.82 -0.75 3.53; H13 -1.64 -0.10 3.83; C14 -0.92 -2.10 3.12; H15 -1.85 -2.63 2.89; C16 0.38 -2.63 3.00; H17 0.63 -3.66 2.73; H18 -0.32 1.71 1.92; Ru(s) 0.06 -0.27 -0.76; Al(s) -0.39 2.03 0.16; Al(s) 2.31 0.18 0.04; Al(s) -2.19 -0.73 0.04; Al(s) 0.50 -2.50 0.10"}, "run_times": ["a search for a fragment's poses with the learned potential PET-MAD (102 atoms): 1,038 s on 16 vCPUs (AMD EPYC).", "relaxations with a learned potential, and not DFT (102 atoms): 31 s on one shared H100.", "rev-vdW-DF2 relaxation of a slab, 6 runs (84 to 102 atoms): 28 to 491 s each on 16 vCPUs (AMD EPYC).", "rev-vdW-DF2 single point on a slab, with a search for lower electronic states, 3 runs (84 to 102 atoms): 16 to 411 s each on 16 vCPUs (AMD EPYC).", "r²SCAN+rVV10 single point on a slab, with a search for lower electronic states, 2 runs (84 to 102 atoms): 105 to 168 s each on 16 vCPUs (AMD EPYC).", "optB88-vdW single point on a slab, with a search for lower electronic states, 2 runs (84 to 102 atoms): 30 to 63 s each on 16 vCPUs (AMD EPYC).", "RPBE single point on a slab, with a search for lower electronic states, 2 runs (84 to 102 atoms): 25 to 49 s each on 16 vCPUs (AMD EPYC).", "rev-vdW-DF2 force constants of an adsorbate by finite differences in the DFT code, 3 runs (102 atoms): 512 to 881 s each on 16 vCPUs (AMD EPYC)."]}